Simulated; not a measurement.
{"formula": "Nd5O4(TeO3)2Cl3", "space_group": "C2/m", "property": "electric field gradients and quadrupole couplings", "method": {"name": "r²SCAN", "program": "our DFT code", "known_error": "In our tests on 74 crystals, 83 quadrupole couplings of various elements lay typically 10% from the measured ones, and within 25% four times in five, though small ones can be far off."}, "notes": ["The gradients are for atoms at rest. Vzz is the tensor's principal value of largest size. A coupling is the size of eQVzz/h, for the isotope's tabulated quadrupole moment Q (Stone, IAEA, INDC(NDS)-0833, 2021). A site's number counts its element's sites in the structure's order.", "Spin–orbit coupling is left out, which can move the gradients at and beside Te. In our tests it moved some heavy elements' by next to nothing, and Bi's in Bi₂Se₃ by over half.", "Any hyperfine field from the 4f moments of Nd is left out.", "The remaining notes are on the crystal's structure and ground state.", "Nd is calculated as trivalent, with its 4f electrons held in the core, so their moment and levels are left out. Its PAW file is pslibrary's, regenerated with an added f projector that was set by agreement with VASP.", "The gap in r²SCAN is usually too narrow, but the 4f levels that are left out, above all Pr's and Tb's, can really lie inside a wide gap, and make the real one narrower still.", "The ground state's values with spin–orbit coupling are our DFT code's without it, plus the changes that VASP finds in r²SCAN, since our DFT code can't add it with our PAW files that hold 4f electrons in the core."], "caution": "Some of these results are doubtful; see the notes after them.", "structure": {"cell": {"a": 12.762, "b": 5.668, "c": 10.196, "beta": 90.32}, "sites": [["Nd", "2a", 0, 0, 0], ["Nd", "4i", 0.2908, 0, 0.1052], ["Nd", "4i", 0.3985, 0, 0.7684], ["Te", "4i", 0.0854, 0, 0.6733], ["Cl", "2d", 0, 0.5, 0.5], ["Cl", "4i", 0.1624, 0, 0.3491], ["O", "4i", 0.2246, 0, 0.7192], ["O", "8j", 0.052, 0.2415, 0.7957], ["O", "8j", 0.1456, 0.2534, 0.058]], "relaxed_in": "r²SCAN", "starting_structure": "a calculated one from the Materials Project"}, "values": {"sites": {"Nd1": {"Vzz_1e21_V_per_m2": null}, "Nd2": {"Vzz_1e21_V_per_m2": null}, "Nd3": {"Vzz_1e21_V_per_m2": null}, "Te": {"Vzz_1e21_V_per_m2": -49.0, "asymmetry": 0.16}, "Cl1": {"Vzz_1e21_V_per_m2": 3.45, "asymmetry": 0.59, "Vzz_axis": "towards a neighbouring Nd", "isotope": "35Cl", "quadrupole_coupling_size_MHz": 6.82, "highest_NQR_line_MHz": 3.6}, "Cl2": {"Vzz_1e21_V_per_m2": -2.07, "asymmetry": 0.61, "Vzz_axis": "at 53° to its shortest bond (to Nd)", "isotope": "35Cl", "quadrupole_coupling_size_MHz": 4.09, "highest_NQR_line_MHz": 2.17}, "O1": {"Vzz_1e21_V_per_m2": 10.1, "asymmetry": 0.2, "isotope": "17O", "quadrupole_coupling_size_MHz": 6.23, "highest_NQR_line_MHz": 1.85}, "O2": {"Vzz_1e21_V_per_m2": 9.96, "asymmetry": 0.11, "isotope": "17O", "quadrupole_coupling_size_MHz": 6.17, "highest_NQR_line_MHz": 1.85}, "O3": {"Vzz_1e21_V_per_m2": -1.22, "asymmetry": 0.64, "isotope": "17O", "quadrupole_coupling_size_MHz": 0.757, "highest_NQR_line_MHz": 0.212}}}, "ground_state": {"method": "r²SCAN", "program": "our DFT code", "energy_above_hull_meV_per_atom": 0, "magnetic_order_without_4f_moments": "none"}, "notes_on_the_results": {"notes": ["In 10²¹ V/m², Vzz comes out as −15.9 (asymmetry 0.73) at Nd1, −8.03 (asymmetry 0.89) at Nd2 and −16.1 (asymmetry 0.16) at Nd3. That isn't given as a value, since the 4f electrons are frozen as a round shell, which leaves out their own gradient.", "By Löwdin's projections, Cl1's p orbital along the axis of Vzz holds 1.81 electrons, and the two across it 1.91 each on average; Cl2's p orbital along the axis of Vzz holds 1.88 electrons, and the two across it 1.84 each on average. These counts move charge from anions to cations, so they compare only between sites with like neighbours, and to about 0.03 electron. In our tests an imbalance of under 0.2 electron followed the gradient poorly.", "Where the asymmetry is near 1, Vzz's sign and axis say little."]}, "run_times": {"this_property": ["Our DFT code, r²SCAN single point with electric field gradients (20 atoms, 108 k-points): 13 s on 16 vCPUs (AMD EPYC).", "Our DFT code, r²SCAN single point (20 atoms, 108 k-points): 13 s on 16 vCPUs (AMD EPYC).", "Together these used 6.9 vCPU-minutes."]}}